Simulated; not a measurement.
{"formula": "BiCuOSe", "space_group": "P4/nmm", "property": "a U for most anions' p and metals' d shells, and the gap", "method": {"name": "ACBN0, starting from the crystal as relaxed in r²SCAN", "program": "Octopus 16.4; Quantum ESPRESSO 7.5", "run_in": "PBEsol+U by ACBN0", "as_run": ["Octopus calculated a U, less its J, for each shell below, from its own orbitals and occupations by ACBN0, self-consistently in PBEsol, without spin or spin–orbit coupling and with no atom moved."], "by_quantity": ["band gap: PBEsol with ACBN0's U's"], "in_general": "ACBN0 gives most anions' p shells and most metals' filled or filling d shells a U, from their Hartree–Fock energy, self-consistently in PBEsol without spin–orbit coupling. Its orbitals aren't orthogonalised, which can change gaps by 1 eV. A magnet starts from its ground state's order, and its orbitals' states aren't searched. On 67 crystals, four magnetic, our tests missed measured gaps by 0.5 eV on average, and by up to 2.4. Octopus calculates the U's and the bands, and Quantum ESPRESSO checks the gap with the same U's. Our own scripts read the gaps from them."}, "notes": ["Octopus calculated a U, less its J, for each shell below, from its own orbitals and occupations by ACBN0, self-consistently in PBEsol, without spin or spin–orbit coupling and with no atom moved.", "The band edges were sought on the k-mesh, and at the ground state's own edges and nearest valleys."], "structure": {"origin_choice": 2, "cell": {"a": 3.916, "c": 9.035}, "sites": [["Bi", "2c", 0.25, 0.25, 0.3612], ["Cu", "2a", 0.75, 0.25, 0], ["O", "2b", 0.75, 0.25, 0.5], ["Se", "2c", 0.25, 0.25, 0.8276]], "relaxed_in": "r²SCAN", "starting_structure": "a calculated one from the Materials Project"}, "values": {"band_gap_by_ACBN0_in_eV": 0.7, "mean_U_of_the_most_electronegative_anion's_p_shell_by_ACBN0_in_eV": 2.7}, "notes_on_the_results": {"notes": ["Hubbard U: Bi 5d 15.54, Cu 3d 8.07, O 2p 2.69 and Se 4p 0.99 eV. No other shell gets one. A state counts towards a U by its share on that shell, so the U is smaller, often by half, where the shell's band mixes with another.", "Band gap: those U's give 0.70 eV (Quantum ESPRESSO, which checks it, gives 0.73 eV). It is indirect, and the least direct one is 0.76 eV. In plain PBEsol, on the same structure, the gap is 0.12 eV."]}, "run_times": {"this_calculation": ["Octopus, PBEsol ACBN0 self-consistent DFT+U ground state with a second run without U (8 atoms, 32 k-points, 24×24×54 real-space grid): 8.7 min on 16 vCPUs (AMD EPYC)."]}}